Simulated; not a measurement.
{"formula": "Ba2CaCr2O6", "space_group": "I4/mmm", "property": "refractive index and optical absorption", "method": {"name": "r²SCAN+U by independent particles, moved to HSE06's gap, without excitons, local fields, phonons or spin–orbit coupling", "program": "dft", "known_error": "We have no test on magnets, and in our tests on 54 other crystals with direct gaps over 1.2 eV, it missed the refractive index measured below the gap by 3% on average."}, "notes": ["The onsets share the error of HSE06's gap. In our tests on 44 magnetic insulators of 3d metals, HSE06 missed the measured gap, mostly an edge of absorption, by 0.7 eV on average, and was usually too wide.", "Coordinates of k are in the reciprocal axes of the conventional cell.", "The remaining notes are on the crystal's structure and ground state.", "In our tests on oxides, the gap in r²SCAN with a U missed measured ones by 0.5 eV on average, and was about as often too wide as too narrow.", "r²SCAN+U can choose the wrong magnetic order, or give one to a crystal that really has none."], "caution": "Some of these results are doubtful; see the notes after them.", "values": {"refractive_index_at_long_wavelengths": 2.1, "electronic_permittivity": 4.43, "refractive_index_at_589_nm": 2.34, "refractive_index_at_589_nm_by_polarisation": {"across c": 2.46, "along c": 2.08}, "birefringence_at_long_wavelengths": 0.125, "birefringence_at_589_nm": 0.38, "abbe_number": null, "onset_of_direct_absorption_at_1_per_μm_eV": 2.17, "onset_above_band_gap_eV": 0.04, "onset_of_direct_absorption_at_10_per_μm_eV": 3.81, "direct_absorption_at_589_nm_per_μm": 0, "efficiency_of_an_ideal_solar_cell_0.5_μm_thick_by_direct_absorption_percent": 18.9}, "structure": {"cell": {"a": 3.926, "c": 20.15}, "sites": [["Ba", "4e", 0, 0, 0.1776], ["Ca", "2a", 0, 0, 0], ["Cr", "4e", 0, 0, 0.4081], ["O", "4e", 0, 0, 0.3141], ["O", "8g", 0, 0.5, 0.0758]], "relaxed_in": "r²SCAN+U (U = 1 eV on Cr)", "starting_structure": "a calculated one from the Open Quantum Materials Database"}, "ground_state": {"method": "r²SCAN+U", "program": "dft", "energy_above_hull_meV_per_atom": 39, "magnetic_order": "antiferromagnetic"}, "notes_on_the_results": {"notes": ["Every transition is moved up by 1.26 eV, which makes the least direct gap 2.12 eV, as in HSE06. That is also its band gap.", "The transition across r²SCAN+U's least direct gap, at the zone-boundary point k = (0.5, 0.5, 0), is forbidden or nearly so: its Kane energy 2|p|²/m is under 0.01 eV. No transition at that point up to 3.0 eV higher has a mean Kane energy of 1 eV.", "Some polarisation reaches 1 per μm at 2.16 eV, and at 4.46 eV all of them do, a spread of 2.30 eV. By axis, it is first reached at 2.16 eV across c and 4.46 eV along c.", "Up to 9 eV, the mean ε₂, smoothed by 0.1 eV, has 5 peaks, of which the lowest in energy and the most prominent are 1.2 at 2.3 eV, 2.0 at 4.5 eV, 4.9 at 6.9 eV and 4.3 at 7.9 eV.", "The mean index doesn't rise from 656 nm to 486, where it is 2.23 and 2.13, so it has no Abbe number.", "Sunlight (AM1.5G) offers 12.0 mA/cm² above the band gap of 2.12 eV, of which a film 500 nm thick on a mirror, with no reflection at its front, absorbs 11.3. With only the radiative loss of a perfect absorber with that gap, a film's efficiency would be 18.9%. That is as uncertain as the absorption near the edge.", "The shift exceeds the gap that it corrects, so the strength of the absorption near the edge is uncertain. Where that absorption is strong, the index is uncertain too, even at long wavelengths. In a magnet one shift for all transitions is crude, and those within an ion's own shell, which colour many such crystals, are missing."]}, "run_times": {"this_property": ["HSE06 single point with band energies (11 atoms, 49 k-points, bands at 4 k-points, spin-polarised): 26 s on 16 vCPUs (AMD EPYC).", "r²SCAN+U single point with independent-particle optics (11 atoms, 256 k-points, 128-point k-mesh for the optics, 106 bands, k·p interpolation between the k-points, spin-polarised): 2.0 min on 4 vCPUs (Intel Xeon).", "r²SCAN+U single point with independent-particle optics (11 atoms, 256 k-points, 1 k-point for the optics, 40 empty bands, spin-polarised): 70 s on 4 vCPUs (AMD EPYC).", "Together these used 19 vCPU-minutes."]}}